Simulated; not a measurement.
{"formula": "CH5B9Br5Cs", "space_group": "P4/nmm", "property": "Bader charges", "method": {"name": "r²SCAN+rVV10, with Bader's analysis of the density", "program": "our DFT code", "known_error": "In our tests on over 100 crystals, our DFT code's and VASP's mean charges of an element differed by 0.01 e in the median, and by about 0.3 e at most, in perchlorates, where our DFT code's match a calculation with all the electrons."}, "notes": ["Sites are numbered by element in the order of the structure's list, and are given only where an element's atoms differ by 0.05 e or more.", "A Bader charge is not an oxidation state: in a salt it's usually smaller, and in an alloy it also counts how the atoms share the space.", "Our own script averages the atoms' charges, and gives any maximum of the density on a bond between two like atoms of a non-metal or metalloid to those atoms.", "The remaining notes are on the crystal's structure and ground state.", "The gap in r²SCAN+rVV10 is typically 20 to 30% too narrow, by our tests."], "values": {"mean_charges_e": {"Cs": 0.87, "B": 0.76, "C": -2.36, "H": -0.45, "Br": -0.63}, "charges_of_unlike_sites_e": {"B1": 0.3, "B2": 1.24, "B3": 0.4, "H1": 0.13, "H2": -0.59}, "mean_basin_volumes_Å3": {"Cs": 39.5, "B": 6.1, "C": 14.5, "H": 10.9, "Br": 38.2}}, "structure": {"origin_choice": 2, "cell": {"a": 8.376, "c": 10.393}, "sites": [["Cs", "2a", 0.75, 0.25, 0], ["B", "2c", 0.25, 0.25, 0.1943], ["B", "8i", 0.25, 0.0943, 0.4428], ["B", "8j", 0.1407, 0.1407, 0.2979], ["C", "2c", 0.25, 0.25, 0.5313], ["H", "2c", 0.25, 0.25, 0.6348], ["H", "8i", 0.25, 0.5356, 0.4875], ["Br", "2c", 0.25, 0.25, 0.0078], ["Br", "8j", 0.0134, 0.0134, 0.773]], "relaxed_in": "r²SCAN+rVV10", "starting_structure": "a measured one from the Crystallography Open Database"}, "ground_state": {"method": "r²SCAN+rVV10", "program": "our DFT code", "energy_above_hull_meV_per_atom": 52, "magnetic_order": "none"}, "notes_on_the_results": {"notes": ["The basins leave out 3% of the cell, where the density is under 0.001 electrons per bohr³."]}, "run_times": {"this_property": ["Our DFT code, r²SCAN+rVV10 single point with Bader charges (42 atoms, 64 k-points): 32 s on 16 vCPUs (AMD EPYC)."]}}